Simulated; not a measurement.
{"step": "CF3C(O)O* → CF3CO* + O*", "face": "Rh(211)", "about": "Part of a network of reactions for the thermal atomic layer deposition of Rh on itself. The slab was cut from the crystal at rev-vdW-DF2's lattice (a = 3.811 Å), and is 8.4 Å thick, with its lowest 50% of atoms held. It has (111) terraces three atoms wide, between (100) steps. In rev-vdW-DF2's tests of this slab with Cl, CO and an adatom, a finer k-mesh than the energies' moved an energy of adsorption by up to 0.02 eV (1.3%), a wider cell (where the site was the same) by 0.006 eV (0.4%), and more held layers by 0.03 eV (1.7%), where the percentages are of those energies' mean size. The clean slab has no moment in rev-vdW-DF2, but r²SCAN+rVV10 has a magnetic state that is 2 meV an atom lower, which isn't used.", "method": "Plane-wave PAW DFT in our DFT code. rev-vdW-DF2 made the structures and vibrations, from starts that learned potentials proposed, and r²SCAN+rVV10, optB88-vdW and RPBE are single points on those structures. optB88-vdW is close kin to rev-vdW-DF2, so their agreement shows little, and RPBE has no dispersion, so it binds large fragments too weakly. A star marks what is adsorbed. Each fragment is alone in its cell on a clean face, where a film that grows is crowded and rough. Energies are electronic, with no zero-point energy unless they say so. The slab is Rh72, with its lowest 36 atoms held, in a cell of 1.07 nm² by 25 Å, with a dipole correction. Its k-mesh is 2×2 shifted for structures and 3×3 for energies, which are extrapolated from a Gaussian smearing of 0.2 eV. Each energy had a search for lower electronic states. rev-vdW-DF2's also tested for a magnet, and the other methods have spin only where it found one. Wavenumbers are with the slab held still, so by the reduced mass the stretch of a bond to one of its atoms is too low, by up to about half where that atom is much the lighter. Reactants and products are each at their lowest found, and apart, from runs that aren't among those timed here. Atoms count as bonded within 1.22 times the sum of their covalent radii plus 0.1 Å, and hollows of different stacking aren't told apart.", "search": "The learned potential PET-MAD began 18 scans and 40 guesses with the bonds half made, and refined the lowest, which it also tried at 24 other places. Another learned potential climbed from 32 copies of the lowest tops. DFT tried 3 of the lowest paths, and a lower one may exist. Moves between sites and conformers are taken to be faster than the step. One calculator jumped between all these structures, which is the likely cause of any warning on its trajectory's energy.", "known_errors": ["Against 15 barriers of small molecules on Ru, Rh, Ir and NiAl, derived from measurements (three are those of functionals that match molecular beams, one of them RPBE), the mean absolute error was 0.41 eV (46% of the mean size) in rev-vdW-DF2, 0.50 (55%) in r²SCAN+rVV10, 0.35 (39%) in optB88-vdW and 0.16 (18%) in RPBE. On average rev-vdW-DF2 put the 7 from the gas 0.56 eV (77%) too low, the 5 splittings on the surface 0.29 eV (31%) too low and the 3 recombinations 0.28 eV (22%) too high. In rev-vdW-DF2, 29 differences between them of over 0.2 eV (0.87 on average) were 58% off, and 86% had the right sign. So rev-vdW-DF2 missed our pass mark (0.2 eV and 25%, with differences under 50% off and 85% right in sign). RPBE met it. Trends between faces are barely tested. No measured case had a halogen, a precursor or a large ligand, or was on Mo or a silicide.", "A random 162 steps were searched again on PET-MAD alone, about three times as hard and from another seed. In rev-vdW-DF2 its top was over 0.1 eV lower (about 14% of a typical barrier) in 24, and that much higher in 11. Only 10 of the lower ones were converged saddles that lead to the products, and those were at most 0.5 eV lower.", "As a test of the program alone, VASP made r²SCAN+rVV10 single points on the same structures for 1099 steps of smaller fragments without spin. Its barriers differed from our DFT code's by a mean 0.004 eV (0.6% of their mean size), and by at most 0.03."], "outcome": "The top is a saddle that was converged on DFT's forces, with a negative curvature along its mode. DFT relaxations from its two sides gave the structures before and after it. Those could stop at 0.05 eV/Å, so either may be a shelf and no true minimum.", "top_above_the_reactants_eV": {"rev-vdW-DF2": 1.26, "r²SCAN+rVV10": 1.16, "optB88-vdW": 1.28, "RPBE": 1.98, "range": "0.82 eV, 58% of their mean size (0.12 eV without RPBE)"}, "reaction_energy_eV": {"rev-vdW-DF2": 0.24, "r²SCAN+rVV10": 0.2, "optB88-vdW": 0.27, "RPBE": 0.68, "range": "0.48 eV, 138% of their mean size (0.07 eV without RPBE)", "signs": "agree"}, "rates": {"about": "By transition-state theory, at kT/h over the highest in free energy of the top and the two sides, with no tunnelling, diffusion or count of equivalent paths. Where two fragments meet, a constant is per site, and is to be multiplied by both coverages. The adsorbate's atoms vibrate harmonically on a rigid slab, with imaginary modes and those under 50 cm⁻¹ raised to that, which understates the entropy of what is loosely bound.", "°C": [200, 300, 400], "forward": {"rev-vdW-DF2_zero_point_change_to_the_top_eV": -0.08, "rev-vdW-DF2_prefactor_over_the_top_at_300_°C_per_s": "1.3e+12", "log10_rate_constant_per_s": {"rev-vdW-DF2": [-0.5, 1.7, 3.3], "r²SCAN+rVV10": [0.6, 2.6, 4.1], "optB88-vdW": [-0.7, 1.6, 3.2], "RPBE": [-8.1, -4.6, -2.0], "range": [8.7, 7.2, 6.1], "range_without_RPBE": [1.3, 1.0, 0.9]}}, "backward": {"rev-vdW-DF2_zero_point_change_to_the_top_eV": 0.0, "rev-vdW-DF2_prefactor_over_the_top_at_300_°C_per_s": "2.2e+12", "log10_rate_constant_per_s": {"rev-vdW-DF2": [1.5, 3.4, 4.7], "r²SCAN+rVV10": [2.1, 3.9, 5.1], "optB88-vdW": [1.5, 3.4, 4.8], "RPBE": [-1.5, 0.9, 2.6], "range": [3.6, 3.0, 2.5], "range_without_RPBE": [0.6, 0.5, 0.4]}}}, "in_rev-vdW-DF2": {"apart": {"CF3C(O)O*": "O to 1 Rh (×2)", "O*": "O to 2 Rh", "CF3CO*": "O to 1 Rh; C to 2 Rh"}, "along_the_path": {"before": {"eV_against_the_top_on_the_structures_mesh": -0.36, "parting_C2–O3_Å": 1.31, "bonded": "O to 2 Rh; C to 1 Rh; O to 1 Rh"}, "top": {"eV_against_the_top_on_the_structures_mesh": 0.0, "parting_C2–O3_Å": 1.77, "bonded": "O to 1 Rh; C to 1 Rh; O to 3 Rh"}, "after": {"eV_against_the_top_on_the_structures_mesh": -0.56, "parting_C2–O3_Å": 3.24, "bonded": "O to 1 Rh; C to 1 Rh; O to 3 Rh"}}, "at_the_top": {"bonds_to_the_slab_Å": {"O1–Rh(s)": [2.07], "C2–Rh(s)": [2.05], "O3–Rh(s)": [2.05, 2.08, 2.11]}, "own_bonds_Å": {"O1–C2": 1.28, "C2–O3": 1.77, "C2–C4": 1.55, "C4–F5": 1.35, "C4–F6": 1.35, "C4–F7": 1.35}, "bader_charge_e": -1.06, "bader_charges_e": {"O1": -1.02, "C2": 0.84, "O3": -0.79, "C4": 1.79, "F5": -0.62, "F6": -0.65, "F7": -0.62}, "work_function_eV": {"clean": 5.15, "with_it": 5.56}, "d_band_centre_of_the_bonded_atoms_when_clean_eV": -1.76, "largest_move_of_a_slab_atom_Å": 0.13, "wavenumbers_cm-1": "340i 46 61 69 138 187 219 265 353 376 405 464 504 551 605 698 854 1091 1104 1160 1325", "structure_Å": "O1 0.00 0.00 1.74; C2 1.15 -0.38 1.33; O3 1.72 0.83 0.17; C4 2.26 -0.31 2.41; F5 2.01 -1.24 3.35; F6 3.49 -0.55 1.90; F7 2.29 0.90 3.01; Rh(s) -1.15 -0.34 0.06; Rh(s) 1.04 -1.97 0.05; Rh(s) 0.36 1.46 -1.32; Rh(s) 2.50 -0.28 -1.36; Rh(s) 2.86 2.35 -0.66"}}, "run_times": ["a search for a fragment's poses with the learned potential PET-MAD (79 atoms): 960 s on 16 vCPUs (Intel Xeon).", "a search for a step's saddles with the learned potential PET-MAD (79 atoms): 549 s on 16 vCPUs (AMD EPYC).", "rev-vdW-DF2 search for a saddle and its ends in our DFT code, with the learned potential PET-MAD choosing the steps (79 atoms): 2,246 s on 16 vCPUs (Intel Xeon).", "rev-vdW-DF2 relaxation of a slab in our DFT code (72 atoms): 34 s on 16 vCPUs (AMD EPYC).", "rev-vdW-DF2 single point on a slab in our DFT code, with a search for lower electronic states, 3 runs (72 to 79 atoms): 25 to 734 s each on 16 vCPUs (AMD EPYC, Intel Xeon).", "r²SCAN+rVV10 single point on a slab in our DFT code, with a search for lower electronic states, 2 runs (72 to 79 atoms): 122 to 153 s each on 16 vCPUs (AMD EPYC).", "optB88-vdW single point on a slab in our DFT code, with a search for lower electronic states, 2 runs (72 to 79 atoms): 38 to 89 s each on 16 vCPUs (AMD EPYC).", "RPBE single point on a slab in our DFT code, with a search for lower electronic states, 2 runs (72 to 79 atoms): 29 to 64 s each on 16 vCPUs (AMD EPYC).", "searches for saddles and their ends with a learned potential, and not DFT (79 atoms): 22 s on one shared H100.", "rev-vdW-DF2 force constants of an adsorbate by finite differences in our DFT code, 2 runs (79 atoms): 269 to 920 s each on 16 vCPUs (AMD EPYC, Intel Xeon)."]}